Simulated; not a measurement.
{"formula": "Tb8CoGa3", "space_group": "P6_3mc", "property": "orbital make-up of the electronic states", "method": {"name": "r²SCAN, with Löwdin's projections of the states", "program": "our DFT code", "known_error": "In our tests on 61 crystals, our DFT code and VASP agreed within 0.05 eV on a centre and 1 point on a share nine times in ten, but another choice of orbitals often changes a share by 10 to 60% of itself, and typically moves a centre by 0.1 eV, or by 0.3 for an early metal's d and 0.7 for a metal's p."}, "notes": ["Our DFT code projects the states on free atoms' orbitals, made orthogonal by Löwdin's method, and our own script averages over energy, so counts and shares are approximate.", "A shell's centre is the mean energy of the middle 80% of its filled states, over all its element's atoms, and its marks are the means around their 10% and 90% points. Its count includes its share of the bonds, so a formally empty shell has one too.", "Energies are from the valence-band top, and states are counted down to −12 eV, or −17 for Tb 5d, Ga 4s and Ga 4p. A shell may have gaps between its marks, so its centre is a mean and needn't be a level. Weight in a distant band can pull a mark far out, and the centre too.", "The shares of the highest filled and the lowest empty state are means over any states that are degenerate with them. Those within 0.3 eV can differ, since a flatter band nearby can outweigh that state.", "The rest of the states lies in shells that aren't named, such as most elements' outer s, or in no orbital, as between the atoms. Most metals' empty p shells aren't projected on, so their neighbours' counts and shares take in part of that weight.", "The d shell of Tb is wide enough to take in part of the neighbours' states, so its weight in the filled states can be too high.", "The remaining notes are on the crystal's structure and ground state.", "Tb is calculated as trivalent, with its 4f electrons held in the core, so their moment and levels are left out. Its PAW file is pslibrary's, regenerated with an added f projector that was set by agreement with VASP.", "r²SCAN can choose the wrong magnetic order, or give one to a crystal that really has none."], "caution": "The crystal's structure or ground state is in some doubt; see the notes after the results.", "structure": {"cell": {"a": 10.008, "c": 6.937}, "sites": [["Tb", "2a", 0, 0, 0], ["Tb", "2b", "1/3", "2/3", 0.0994], ["Tb", "6c", 0.1722, 0.8278, 0.7802], ["Tb", "6c", 0.4631, 0.5369, 0.4802], ["Co", "2b", "1/3", "2/3", 0.7132], ["Ga", "6c", 0.1639, 0.8361, 0.2294]], "relaxed_in": "r²SCAN", "starting_structure": "a calculated one from the Materials Project"}, "values": {"filled_shells": {"Tb 5d": {"electrons_per_atom": 2.1, "centre_eV": -1.64, "lower_mark_eV": -4.3, "upper_mark_eV": -0.4}, "Co 3d": {"electrons_per_atom": 7.8, "centre_eV": -1.77, "lower_mark_eV": -2.4, "upper_mark_eV": -1.1}, "Ga 4s": {"electrons_per_atom": 1.2, "centre_eV": -6.36, "lower_mark_eV": -7.0, "upper_mark_eV": -4.8}, "Ga 4p": {"electrons_per_atom": 2.5, "centre_eV": -1.77, "lower_mark_eV": -3.2, "upper_mark_eV": -0.7}}, "shares_within_0.3_eV_of_the_valence_band_top_percent": {"Tb 5d": 65, "Ga 4p": 15, "Co 3d": 5, "Ga 4s": 1, "the rest": 14}, "shares_within_0.3_eV_of_the_conduction_band_bottom_percent": {"Tb 5d": 75, "Ga 4p": 9, "Co 3d": 6, "Ga 4s": 1, "the rest": 10}, "shares_of_the_highest_filled_state_percent": {"Tb 5d": 58, "Ga 4p": 23, "Co 3d": 3, "Ga 4s": 1, "the rest": 14}, "shares_of_the_lowest_empty_state_percent": {"Tb 5d": 61, "Ga 4p": 22, "Ga 4s": 1, "Co 3d": 1, "the rest": 14}}, "ground_state": {"method": "r²SCAN", "program": "our DFT code", "energy_above_hull_meV_per_atom": 0, "magnetic_order_without_4f_moments": "antiferromagnetic", "kind_of_order_is_decided_in_this_method": false}, "notes_on_the_results": {"notes": ["The remaining notes are on the crystal's structure and ground state.", "The magnetic order is undecided, since the lowest states are too close to rank with confidence. DFT often gives a metal weak moments, outside its 4f shells, that the real one lacks, so this one's may not be real.", "Calculated moments can open a gap as narrow as this crystal's in one that is really a metal, as r²SCAN's do in TaSe₂, though a real gap may also be wider."]}, "run_times": {"this_property": ["Our DFT code, r²SCAN single point with density of states, 2 runs (48 atoms, 48 k-points, 196-point k-mesh for the density of states, spin-polarised): 17 to 21 min each on 16 vCPUs (AMD EPYC)."]}}